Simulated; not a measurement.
{"formula": "C12H14O10", "space_group": "P-1", "property": "spin–orbit splittings at the band edges", "method": {"name": "r²SCAN with spin–orbit coupling", "program": "dft", "known_error": "In our tests on 11 semiconductors with no atom heavier than tellurium, r²SCAN's split-off energies were typically 5% under the measured ones (in Carrier and Wei, arXiv:cond-mat/0403409), while its gaps are usually too narrow, and its spin splittings have had only one test against measurement (Sakano et al., arXiv:1205.3005)."}, "notes": ["The bands, and so the gap, were made self-consistent with spin–orbit coupling, with no atom moved.", "The crystal has an inversion, which with time reversal keeps every level twofold, so no band's spins are split.", "Coordinates of k are in the reciprocal axes of the conventional cell.", "The remaining notes are on the crystal's structure and ground state.", "In a crystal of molecules, the gap in r²SCAN+rVV10 was typically 35 to 45% narrower than by G₀W₀ in our tests."], "structure": {"cell": {"a": 3.7, "b": 11.019, "c": 15.629, "alpha": 89.55, "beta": 89.36, "gamma": 88.95}, "sites": [["C", "2i", 0.0002, 0.1202, 0.4753], ["C", "2i", -0.0372, 0.08, 0.8755], ["C", "2i", 0.1233, 0.9101, 0.4432], ["C", "2i", 0.1256, 0.0324, 0.4181], ["C", "2i", 0.2378, 0.8057, 0.3881], ["C", "2i", 0.2583, 0.5593, 0.1714], ["C", "2i", 0.2797, 0.0731, 0.3344], ["C", "2i", 0.3143, 0.2949, 0.1076], ["C", "2i", 0.3323, 0.5668, 0.6032], ["C", "2i", 0.3897, 0.523, 0.0845], ["C", "2i", 0.3951, 0.4039, 0.0538], ["C", "2i", 0.4969, 0.6168, 0.0304], ["H", "2i", 0.0093, 0.2149, 0.457], ["H", "2i", 0.0323, 0.1455, 0.1057], ["H", "2i", 0.1547, 0.9255, 0.0604], ["H", "2i", 0.0619, 0.4844, 0.7338], ["H", "2i", 0.1887, 0.7357, 0.277], ["H", "2i", 0.2486, 0.9002, 0.1708], ["H", "2i", 0.1595, 0.1528, 0.8733], ["H", "2i", 0.2806, 0.2093, 0.2562], ["H", "2i", 0.2597, 0.9672, 0.8025], ["H", "2i", 0.2517, 0.6466, 0.6401], ["H", "2i", 0.2265, 0.5753, 0.5383], ["H", "2i", 0.3344, 0.3903, 0.6301], ["H", "2i", 0.3737, 0.4396, 0.3999], ["H", "2i", 0.4851, 0.7087, 0.0543], ["O", "2i", 0.0274, 0.4864, 0.2065], ["O", "2i", 0.1046, 0.2195, 0.0688], ["O", "2i", 0.087, 0.8039, 0.3131], ["O", "2i", 0.1616, 0.1816, 0.3113], ["O", "2i", 0.1364, 0.9657, 0.8584], ["O", "2i", 0.1873, 0.4625, 0.6456], ["O", "2i", 0.3612, 0.6546, 0.2029], ["O", "2i", 0.4492, 0.2786, 0.1781], ["O", "2i", 0.4426, 0.7269, 0.4166], ["O", "2i", 0.5013, 0.0122, 0.2941]], "relaxed_in": "r²SCAN+rVV10", "starting_structure": "a measured one from the Crystallography Open Database"}, "values": {"r²SCAN_gap_without_the_coupling_eV": 3.29, "r²SCAN_gap_with_the_coupling_eV": 3.29, "valence_top_at": "zone-boundary point k = (0.5, 0, 0.5)", "conduction_bottom_at": "Γ", "valence_spin_splitting_meV": 0, "valence_spin_splitting_coefficient_α_eV_Å": 0, "conduction_spin_splitting_meV": 0, "conduction_spin_splitting_coefficient_α_eV_Å": 0}, "ground_state": {"method": "r²SCAN+rVV10", "program": "dft", "energy_above_hull_meV_per_atom": 165, "magnetic_order": "none"}, "notes_on_the_results": {"notes": ["Without the coupling, neither edge is a threefold level that lies clear of the other bands, so no split-off energy is given.", "The remaining notes are on the crystal's structure and ground state.", "Its volume ends 7% smaller than in the measured structure from which it began. The calculation leaves out thermal and zero-point expansion."]}, "run_times": {"this_property": ["r²SCAN single point, 2 runs (72 atoms): 12 s (16 k-points) and 27 s (60 k-points) on 16 vCPUs (Intel Xeon).", "r²SCAN single point with band energies, 2 runs (72 atoms, 16 k-points): 31 s (bands at 30 k-points) and 85 s (bands at 74 k-points) on 16 vCPUs (Intel Xeon).", "r²SCAN+SOC single point with band energies (72 atoms, 16 k-points, with a search for the band edges over many further k-points): 45 s on 16 vCPUs (Intel Xeon).", "Together these used 53 vCPU-minutes."]}}